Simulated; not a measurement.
{"material": "amorphous SiO₂/largely crystalline HfO₂ with an oxide layer of 50% La and 50% Y", "family": "dipole layers between amorphous silica and largely crystalline hafnia", "design": {"dopant": "Y", "codopant": "La", "share": 50}, "added_cations_1e14_per_cm2": {"La": 3.63, "Y": 3.63}, "method": "Learned potentials made this structure. NEP89 quenched the two films, and PET-MAD relaxed them, and then, with every mass set to 25 u, melted the middle of the stack at 5000 K, held it at 3200 K for 4.5 ps, cooled it to 1400 K in 9 ps and then to 100 K, and relaxed it. r²SCAN at 500 eV (PAW, Γ point, dipole correction) then relaxed it for up to 12 steps, towards 0.12 eV/Å. Atoms tagged 0 stayed where the potentials put them, and those tagged 2 moved as one body. The undoped stacks' and crystalline oxides' values were calculated beforehand in the DFT code, with the same PAW files. A threshold shift is the vacuum step of a blank, which is the same stack with a layer of HfO₂, less this stack's.", "check_against_measurements": "This method missed its check: for six elements, differences between mean shifts were 0.32 V off, where 0.25 was allowed and predicting no change gives 0.44. That supports a large change's direction, and not its size. The other quantities are unchecked. Measured with Y alone, in other stacks: −0.14 V for 0.1 nm of its oxide, and −0.22 V for 0.7 nm (Zheng et al., IEEE Transactions on Electron Devices, 2022).", "limits": "There is no silicon channel, gate metal or fixed charge, and the layer was put at the interface by hand. The potentials have no explicit long-range electrostatics. PET-MAD's energies favour large dipoles more than r²SCAN's do, so it probably exaggerates differences between layers. The slab's free faces can set its gap. The melt's height is fixed by an assumed volume for each oxide, which the added thickness mostly repeats.", "note": "This is one small glass. Its step scatters from glass to glass by 0.6 to 1.2 V, depending on the layer, so only the mean of many is a prediction. A state's shares are as the DFT code divides it among the atoms, and another division would give other shares.", "zero_of_the_shifts": "The blank only adds HfO₂ to HfO₂, which should shift nothing, yet its vacuum step lies 0.26 ± 0.05 V from that of the stack with no layer, for an unknown cause. So the zero of these shifts is unsure by about that much, and those from the blank were mostly more negative than the measured ones.", "threshold_shift_of_all_cells_V": {"mean": -0.47, "standard_error": 0.073, "cells": 127, "mean_from_the_stack_with_no_layer": -0.209}, "r2SCAN": {"vacuum_step_hafnia_less_silica_eV": 0.487, "slab_gap_eV": 3.43, "highest_filled_state_shares": {"Si": 0.0, "O": 0.94, "Hf": 0.05, "La": 0.0, "Y": 0.0}, "lowest_empty_state_shares": {"Si": 0.28, "O": 0.7, "Hf": 0.01, "La": 0.01, "Y": 0.0}, "threshold_shift_V": -1.648, "largest_force_left_eV_per_angstrom": 0.059, "dopants": {"La": {"effective_coordination_number": 5.15, "oxygen_bond_angstrom": 2.438, "share_of_its_oxygens_on_Si": 0.33, "share_of_its_oxygens_on_Hf": 0.72}, "Y": {"effective_coordination_number": 5.8, "oxygen_bond_angstrom": 2.293, "share_of_its_oxygens_on_Si": 0.14, "share_of_its_oxygens_on_Hf": 0.86}}, "Si_O_Si_bridges": 43, "oxygens_on_one_Si": 9, "O_O_bonds": 0}, "structure_from_the_learned_potentials": {"cell_angstrom": [10.5, 10.5, 30.0], "elements": "Si Si O O Si O Si O Si Si O O O O O O Si O O Si O O Si O O O O O Si O O O O Si O O Si Si O O Si O Si Si O O Si Si O O O O O O Si O O O O O O O Si O O Si O Si Si O O Si O O O O O O Hf O Hf O O O Hf O O O O O O O Hf O O Hf O O O Hf O Hf Hf Hf Hf O Hf O Hf Hf O Hf O O O O O Hf O O Hf Hf O O Hf Hf O O O O O O O O O Hf Hf O O O Hf O Hf Hf O O O O La La La O O Y Y La O Y O Y O O O O", "tags": "01010000111000011101111001001111111001100001110001010110001110011110111022211112211121111122122211112122122121122121211221212111121112221121111211111111111111111111", "positions_angstrom": [[4.026, 0.804, 6.277], [9.08, 4.129, 10.784], [7.85, 9.579, 5.431], [6.812, 7.302, 10.163], [6.425, 9.243, 6.189], [7.815, 1.216, 8.645], [9.622, 6.257, 6.106], [5.628, 2.714, 8.924], [3.053, 6.146, 10.113], [2.871, 2.857, 10.759], [3.476, 4.293, 10.105], [0.784, 2.546, 5.586], [5.471, 4.987, 5.637], [0.204, 5.222, 5.406], [9.85, 6.064, 7.725], [4.304, 6.778, 9.208], [6.958, 2.097, 9.666], [2.966, 6.44, 11.634], [6.724, 6.075, 7.698], [5.943, 6.44, 9.131], [10.302, 4.386, 9.772], [2.424, 1.976, 9.488], [0.521, 2.364, 12.279], [9.876, 7.841, 5.759], [8.093, 5.905, 5.597], [0.981, 7.494, 14.718], [2.8, 4.302, 5.525], [1.184, 4.244, 7.599], [7.442, 6.709, 11.575], [6.407, 1.226, 10.903], [1.676, 6.182, 9.252], [1.772, 9.935, 9.639], [4.993, 0.287, 12.948], [4.837, 4.052, 9.132], [5.901, 4.99, 9.853], [3.598, 0.368, 7.81], [8.024, 10.09, 8.554], [0.7, 3.108, 15.179], [6.382, 6.216, 12.673], [4.524, 2.376, 6.121], [1.084, 0.961, 5.889], [5.212, 10.276, 5.805], [9.383, 9.387, 6.001], [8.92, 9.408, 11.602], [9.637, 3.161, 11.974], [1.239, 0.958, 18.225], [1.238, 4.073, 5.987], [2.177, 0.593, 8.599], [4.113, 4.438, 7.778], [2.658, 9.573, 12.014], [6.049, 7.687, 5.79], [9.661, 2.844, 15.671], [2.629, 0.649, 5.408], [8.347, 9.636, 10.08], [5.493, 1.636, 12.189], [6.734, 9.429, 7.791], [9.28, 9.691, 7.606], [1.032, 0.646, 7.477], [7.904, 3.302, 10.095], [1.729, 3.334, 11.768], [0.903, 4.654, 14.648], [10.432, 10.447, 5.308], [4.257, 4.004, 6.22], [8.642, 0.034, 12.7], [8.539, 5.569, 11.22], [1.32, 9.968, 11.205], [0.023, 9.041, 11.469], [0.467, 5.274, 8.619], [3.677, 9.783, 13.295], [8.179, 8.042, 12.206], [9.292, 9.643, 18.972], [6.55, 6.152, 6.104], [5.437, 9.832, 23.88], [7.902, 8.413, 22.538], [2.887, 9.956, 23.994], [6.965, 8.309, 18.056], [8.568, 1.522, 17.978], [0.077, 1.233, 21.946], [8.061, 6.601, 17.584], [10.41, 9.984, 24.037], [9.738, 1.409, 23.684], [1.217, 9.896, 20.364], [0.045, 8.174, 21.89], [1.367, 3.074, 20.285], [9.506, 4.747, 23.551], [3.419, 6.449, 16.534], [1.927, 4.937, 18.386], [4.344, 2.894, 16.848], [3.223, 10.074, 16.935], [0.143, 4.92, 21.836], [2.998, 6.614, 23.921], [7.927, 4.561, 22.367], [7.929, 10.195, 17.426], [0.502, 3.072, 23.83], [8.371, 6.439, 24.012], [6.658, 10.018, 22.311], [9.672, 3.562, 18.943], [9.45, 10.464, 15.968], [5.372, 5.0, 21.89], [6.688, 4.533, 14.123], [5.466, 1.357, 22.075], [5.747, 8.058, 19.72], [4.142, 8.296, 23.432], [1.832, 3.068, 22.305], [10.0, 6.144, 15.102], [2.654, 8.323, 22.018], [1.543, 10.019, 22.387], [3.839, 8.456, 19.279], [4.194, 1.109, 23.684], [5.662, 1.467, 19.73], [6.919, 10.276, 15.488], [9.564, 8.088, 23.589], [0.311, 6.499, 23.893], [5.387, 8.227, 21.772], [2.732, 4.861, 22.077], [4.82, 6.144, 18.923], [5.719, 1.8, 24.692], [6.103, 4.567, 20.003], [4.674, 3.394, 19.382], [8.589, 3.019, 24.393], [6.868, 6.388, 22.494], [2.885, 6.757, 18.399], [7.977, 0.929, 22.963], [7.019, 2.831, 20.326], [4.261, 4.996, 23.586], [0.41, 4.866, 19.728], [8.862, 7.682, 16.055], [6.434, 10.038, 20.304], [4.8, 4.847, 14.557], [3.418, 3.073, 23.755], [6.658, 6.204, 15.906], [6.966, 6.546, 20.418], [3.721, 1.03, 19.497], [5.49, 6.825, 23.868], [2.672, 1.205, 22.163], [1.625, 6.523, 22.323], [8.495, 3.401, 17.264], [9.422, 5.232, 16.789], [5.95, 4.352, 24.372], [7.109, 4.771, 18.125], [2.638, 10.072, 18.819], [1.494, 6.685, 20.214], [0.053, 8.256, 19.671], [6.779, 2.866, 23.453], [4.13, 2.291, 11.556], [6.149, 0.687, 17.93], [4.359, 8.416, 13.834], [8.51, 5.534, 14.009], [6.822, 8.041, 14.538], [4.729, 0.977, 15.913], [1.14, 9.657, 15.843], [6.348, 2.642, 13.126], [1.382, 8.309, 18.105], [5.069, 4.907, 16.824], [2.652, 2.789, 18.254], [2.992, 6.309, 14.071], [9.539, 6.568, 19.118], [10.181, 1.357, 19.58], [0.564, 2.066, 13.845], [8.448, 1.204, 14.538], [1.81, 2.606, 16.156], [2.828, 0.075, 14.387], [0.771, 0.983, 11.491], [7.098, 3.268, 15.671]]}, "structure_after_r2SCAN": {"cell_angstrom": [10.5, 10.5, 30.0], "elements": "Si Si O O Si O Si O Si Si O O O O O O Si O O Si O O Si O O O O O Si O O O O Si O O Si Si O O Si O Si Si O O Si Si O O O O O O Si O O O O O O O Si O O Si O Si Si O O Si O O O O O O Hf O Hf O O O Hf O O O O O O O Hf O O Hf O O O Hf O Hf Hf Hf Hf O Hf O Hf Hf O Hf O O O O O Hf O O Hf Hf O O Hf Hf O O O O O O O O O Hf Hf O O O Hf O Hf Hf O O O O La La La O O Y Y La O Y O Y O O O O", "tags": "01010000111000011101111001001111111001100001110001010110001110011110111022211112211121111122122211112122122121122121211221212111121112221121111211111111111111111111", "positions_angstrom": [[4.026, 0.804, 6.277], [9.057, 4.153, 10.764], [7.85, 9.579, 5.431], [6.816, 7.305, 10.126], [6.425, 9.243, 6.189], [7.815, 1.216, 8.645], [9.622, 6.257, 6.106], [5.628, 2.714, 8.924], [3.031, 6.176, 10.087], [2.833, 2.869, 10.751], [3.429, 4.306, 10.086], [0.784, 2.546, 5.586], [5.471, 4.987, 5.637], [0.204, 5.222, 5.406], [9.85, 6.064, 7.725], [4.295, 6.789, 9.187], [6.961, 2.11, 9.661], [2.896, 6.469, 11.597], [6.724, 6.075, 7.698], [5.928, 6.434, 9.128], [10.309, 4.412, 9.783], [2.4, 1.982, 9.471], [0.461, 2.353, 12.267], [9.876, 7.841, 5.759], [8.093, 5.905, 5.597], [0.756, 7.577, 14.682], [2.8, 4.302, 5.525], [1.184, 4.244, 7.599], [7.403, 6.717, 11.564], [6.417, 1.25, 10.905], [1.669, 6.21, 9.2], [1.734, 9.933, 9.613], [4.93, 0.291, 12.885], [4.81, 4.037, 9.146], [5.865, 4.989, 9.856], [3.598, 0.368, 7.81], [8.024, 10.09, 8.554], [0.484, 3.154, 15.143], [6.271, 6.251, 12.591], [4.524, 2.376, 6.121], [1.084, 0.961, 5.889], [5.212, 10.276, 5.805], [9.383, 9.387, 6.001], [8.878, 9.413, 11.602], [9.592, 3.158, 11.929], [0.939, 0.999, 18.133], [1.238, 4.073, 5.987], [2.177, 0.593, 8.599], [4.113, 4.438, 7.778], [2.623, 9.559, 11.95], [6.049, 7.687, 5.79], [9.429, 2.911, 15.597], [2.629, 0.649, 5.408], [8.329, 9.63, 10.069], [5.46, 1.649, 12.164], [6.734, 9.429, 7.791], [9.28, 9.691, 7.606], [1.032, 0.646, 7.477], [7.903, 3.339, 10.023], [1.692, 3.31, 11.774], [0.69, 4.7, 14.627], [10.432, 10.447, 5.308], [4.257, 4.004, 6.22], [8.582, 0.052, 12.676], [8.507, 5.588, 11.193], [1.272, 9.965, 11.178], [-0.021, 9.034, 11.453], [0.467, 5.274, 8.619], [3.594, 9.822, 13.251], [8.127, 8.055, 12.194], [8.99, 9.699, 18.883], [6.55, 6.152, 6.104], [5.076, 9.9, 23.8], [7.541, 8.481, 22.457], [2.526, 10.024, 23.913], [6.671, 8.349, 17.965], [8.293, 1.582, 17.859], [-0.28, 1.308, 21.865], [7.797, 6.657, 17.534], [10.049, 10.052, 23.956], [9.377, 1.477, 23.603], [0.889, 9.972, 20.279], [-0.314, 8.238, 21.8], [1.046, 3.132, 20.2], [9.144, 4.815, 23.47], [3.122, 6.484, 16.464], [1.61, 4.988, 18.309], [4.086, 2.992, 16.826], [2.962, 10.176, 16.878], [-0.212, 4.988, 21.745], [2.637, 6.682, 23.841], [7.565, 4.629, 22.286], [7.66, 10.256, 17.348], [0.141, 3.14, 23.75], [8.01, 6.507, 23.931], [6.297, 10.086, 22.23], [9.345, 3.614, 18.904], [9.197, 10.521, 15.884], [5.024, 5.053, 21.801], [6.496, 4.656, 14.134], [5.105, 1.425, 21.994], [5.428, 8.113, 19.638], [3.78, 8.364, 23.351], [1.47, 3.136, 22.224], [9.8, 6.221, 15.088], [2.293, 8.391, 21.937], [1.182, 10.087, 22.307], [3.53, 8.507, 19.181], [3.832, 1.177, 23.604], [5.352, 1.522, 19.663], [6.676, 10.354, 15.405], [9.202, 8.156, 23.508], [-0.05, 6.567, 23.812], [5.024, 8.285, 21.68], [2.371, 4.929, 21.996], [4.511, 6.192, 18.831], [5.358, 1.868, 24.612], [5.812, 4.612, 19.942], [4.369, 3.45, 19.36], [8.228, 3.087, 24.312], [6.506, 6.456, 22.413], [2.575, 6.804, 18.332], [7.616, 0.997, 22.882], [6.735, 2.869, 20.236], [3.9, 5.064, 23.505], [0.092, 4.925, 19.648], [8.603, 7.733, 16.003], [6.099, 10.087, 20.224], [4.568, 4.896, 14.456], [3.056, 3.141, 23.674], [6.438, 6.203, 15.761], [6.639, 6.606, 20.338], [3.411, 1.09, 19.432], [5.129, 6.893, 23.787], [2.31, 1.273, 22.082], [1.264, 6.591, 22.242], [8.232, 3.471, 17.198], [9.188, 5.293, 16.76], [5.588, 4.42, 24.292], [6.827, 4.843, 18.053], [2.338, 10.131, 18.754], [1.174, 6.748, 20.124], [-0.246, 8.326, 19.594], [6.418, 2.934, 23.372], [4.12, 2.318, 11.504], [5.872, 0.743, 17.865], [4.241, 8.456, 13.824], [8.359, 5.603, 13.95], [6.661, 8.139, 14.469], [4.496, 1.086, 15.866], [0.912, 9.82, 15.776], [6.276, 2.656, 13.121], [1.086, 8.377, 18.016], [4.798, 4.985, 16.76], [2.369, 2.846, 18.222], [2.766, 6.388, 14.055], [9.228, 6.643, 19.055], [9.885, 1.416, 19.502], [0.423, 2.076, 13.834], [8.218, 1.286, 14.476], [1.573, 2.621, 16.125], [2.708, 0.15, 14.281], [0.724, 0.974, 11.477], [6.838, 3.323, 15.635]]}, "run_times": ["melt and quench of 2 cells with the learned potential PET-MAD, 64 runs (164 atoms): 2,555 to 6,030 s each on 4 vCPUs (AMD EPYC, Intel Xeon).", "r²SCAN relaxation, 128 runs (164 atoms): 91 to 1,056 s each on 16 vCPUs (AMD EPYC, Intel Xeon).", "HSE06 single point, 4 runs (164 atoms): 394 to 1,043 s each on 16 vCPUs (AMD EPYC, Intel Xeon)."]}